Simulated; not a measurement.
{"property": "capture of carriers at a defect's level", "host": "monoclinic HfO₂", "formula": "HfO2", "space_group": "P2_1/c", "defect": "Mg on a site of Hf next to an interstitial H", "symbol": "Mg_Hf–H_i", "level": "(-2/-3)", "method": "Every value is calculated by DFT, and not measured, in our plane-wave PAW DFT code. Each is under its method's name: the screened hybrid HSE06; DD-r²SCAN, which is r²SCAN with a share of 1/ε∞ = 0.22 of unscreened exact exchange; the middle-range hybrid HISS; or plain r²SCAN, whose gap is too narrow. The cell has 144 sites, on r²SCAN's lattice, with one mean-value k-point and smooth cutoffs centred on 510 eV (HSE06 and HISS) and 540 eV (DD-r²SCAN and r²SCAN). Each charge's start came from a search of many sites, shapes and spins in r²SCAN and HSE06, on an earlier build. HSE06 relaxed those starts. To find two states that a downhill path joins, one charge's structure is then given the other charge and relaxed. Each method relaxed both states at those spins, and followed each along the line through the minima, with closed shells kept unpolarised. Lower electronic states were searched for at both minima's structures, and not at the other points. The points take a looser SCF tolerance than the default, which moved a test's energy by under 0.2 meV. Where the carrier leaves its orbital on the defect, the difference of the two curves is extended as a straight line. Levels have Kumagai and Oba's correction (Phys. Rev. B 89, 195205), and count from that method's own band edges. The ions beyond the cell are added, as a second vibration that a point charge displaces, to the relaxation energies, Huang–Rhys factors, light, barriers and cross-sections. Cross-sections follow Alkauskas, Yan and Van de Walle (Phys. Rev. B 90, 075202), on each method's anharmonic curves. All take HSE06's electron–phonon coupling with the bands within 26 meV of the edge, uncorrected for the cell's charge, and a point charge's Sommerfeld factor at HSE06's harmonic mean mass. That analysis is by our own code. There is no spin–orbit coupling, dispersion term, vibrational entropy or narrowing of the gap by vibrations.", "lab_check": {"result": "This kind missed most of the marks that were set before it was compared with measurements. Only its levels passed. The figures are HSE06's, mostly for Si, Ge and GaN, and no gate oxide or silicon nitride was checked.", "levels": "Passed in HSE06 and DD-r²SCAN, and missed in the other two. 55 of 57 were found, and missed by 0.13 eV on average (10% of the gap), and by up to 0.67. DD-r²SCAN's missed by 0.13, HISS's by 0.18 and r²SCAN's by 0.28. Differences within a host missed by 0.14 eV, which is 90% of their mean size, though those over 0.2 eV had the right sign in 93% of pairs. The only three in oxides (Ga₂O₃ and ZnO) were all about 0.4 eV too shallow (34 to 71% of their depth). HSE06's gaps of GaN and AlN are 8% too narrow, and the other hybrids' 5 to 16% too wide. Oxides' gaps may be further off.", "relaxation_energies": "Missed. 20 were too large by 0.17 eV on average (53% of the measured mean), as an offset and not a factor, and the other hybrids' were larger still. In GaN about 0.07 eV of that comes from how the measured ones are defined. Changes within a host were good to 28%, and those over 0.1 eV had the right sign in 96% of pairs. Ten phonon energies were 37% too low, largely as they leave out the ions beyond the cell.", "light": "Missed. All 16 energies were too low, by 0.45 eV on average (17%; DD-r²SCAN's missed by 12% and HISS's by 11%) and by up to 1.3 in ZnO, though changes over 0.2 eV within a host all had the right sign. Ten widths in GaN were within 11% on average, but their order was unreliable.", "cross_sections": "Missed badly. 30 of 44 got a value. The 16 that release under three times their relaxation energy were off by a median factor of 10, and by up to 10⁵. The other 14 were off by a median factor of about 6,000, and by up to 10¹⁰ or more, nearly all too low, as were all 7 at attractive centres.", "barriers": "Missed. The cross-sections' own had a value for only 11, which missed by 0.02 eV on average, or as much as their size. Of the 16 classical barriers on the curves, 8 were under 0.1 eV, and the rest were 0.12 to 2.3 eV. So a high barrier or a small cross-section here doesn't show that the real capture is slow."}, "known_error": "A random sample, of 69 levels of 25 defects, was repeated in HSE06 in a cell about twice as large, at one k-point. In gaps over 2 eV the levels moved by 0.3% of the gap on average, the relaxation energies by 1.5% of their mean and the barriers by 5% of theirs. In narrower gaps those were 1.3%, 7% and 27%, the last mostly in a few cases. Cross-sections typically moved under twofold, but at worst by over 10⁵ (in Ge). By the later, fuller set of those repeats, about one in nine distances between the minima, and one in seven Huang–Rhys factors, moved by 10% or more. Searching 26 crossings in all coordinates changed their barriers by about 20% of their mean, and lowered 5 by over 0.1 eV. In a small cell, VASP's HSE06 repeated 172 sums of the two relaxation energies to 0.3% of their mean in the wider gaps, and to 0.5% in the narrower. In one more it ended in another electronic state, and was 55% higher. A barrier that rests on an extended curve is rough. Searching 61 defects again, with three times the random moves, found a lower state at 7 of their 183 stable charges (4%).", "definitions": "Q is the mass-weighted distance along the straight line from the higher charge's minimum (x = 0) to the lower's (x = 1). A charge's relaxation energy is its energy at the other's structure above its own minimum. Its phonon energy is from the cell's curvature along Q about that minimum, and its Huang–Rhys factor counts the phonons in its relaxation. A barrier on the curves is the least classical energy at which the two states meet, with the carrier at its band's edge. Tunnelling or a crossing off the line can make a real activation energy far lower, and a repulsive centre's field adds to it. Marcus's is (released − λ)²/4λ, for the mean relaxation energy λ, where the two are within twofold. A capture is inverted if it releases more than the final charge's relaxation energy. Light's energies are vertical ones, between the level and that band's edge. They're given where they lie in the gap and both charges keep the carrier on the defect, and don't show that it glows. A width is at half height, for a Gaussian. It takes one vibration along the line for all those in the cell, and so is narrower than they would give wherever soft and stiff ones both take part. A cross-section is for direct capture by many phonons alone, into one final structure, and is the coefficient over √(3kT/m), with the density-of-states mass. It leaves out capture through excited or hydrogen-like states, other vibrations, Auger capture and light, so a real one can be far larger. The carrier is taken to be in its band, though many oxides trap holes by themselves. A host's atom between the sites, with an empty site beside it, has sometimes just swung aside by about 1 Å, with its bonds whole. A small v is a vacancy.", "notes_with_values_in_HSE06_unless_they_name_another_method": ["In this host HSE06 traps a hole with no defect, about 0.11 eV from its band's edge. So a defect binds one only by as much as its level is deeper than that.", "Some of these results are doubtful; see the notes after them."], "band_gap_eV": {"HSE06": 5.72, "DD-r²SCAN": 6.58, "HISS": 6.58, "r²SCAN": 4.59}, "level_above_valence_band_eV": {"HSE06": 3.34, "DD-r²SCAN": 3.73, "HISS": 3.9, "r²SCAN": 2.53}, "distance_between_the_minima_u½Å": {"HSE06": 4.84, "DD-r²SCAN": 4.86, "HISS": 4.87, "r²SCAN": 4.88}, "longest_move_of_an_atom_Å": {"HSE06": 0.95, "DD-r²SCAN": 0.95, "HISS": 0.98, "r²SCAN": 0.92}, "part_of_each_relaxation_energy_from_ions_beyond_the_cell_eV": 0.28, "states": [{"charge": -2, "net_spin_μB": 1, "structure_in_HSE06": "One Mg lies on a 7-fold site of Hf, with 7 O at 2.03 to 2.42 Å and 1 H at 2.44 Å. One H lies between the sites, with 1 O at 0.99 Å. Those two atoms are 2.44 Å apart.", "relaxation_energy_eV": {"HSE06": 1.92, "DD-r²SCAN": 1.91, "HISS": 2.08, "r²SCAN": 1.65}, "phonon_energy_meV": {"HSE06": 89, "DD-r²SCAN": 89, "HISS": 92, "r²SCAN": 83}, "Huang_Rhys_factor": {"HSE06": 22.0, "DD-r²SCAN": 22.0, "HISS": 23.0, "r²SCAN": 20.0}}, {"charge": -3, "net_spin_μB": 0, "structure_in_HSE06": "One Mg lies on a 7-fold site of Hf, with 7 O at 2.01 to 2.48 Å. One H lies between the sites, with 3 Hf at 1.99 to 2.34 Å and 4 O at 2.14 to 2.29 Å. Those two atoms are 3.11 Å apart.", "relaxation_is_a_rough_one_from_an_extended_curve_in": "HSE06 and r²SCAN", "relaxation_energy_eV": {"HSE06": 3.18, "DD-r²SCAN": 3.29, "HISS": 3.42, "r²SCAN": 2.95}, "phonon_energy_meV": {"HSE06": 47, "DD-r²SCAN": 48, "HISS": 49, "r²SCAN": 46}, "Huang_Rhys_factor": {"HSE06": 65.0, "DD-r²SCAN": 67.0, "HISS": 68.0, "r²SCAN": 61.0}}], "electron_capture": {"reaction": "Mg_Hf–H_i(-2) + e⁻ → Mg_Hf–H_i(-3)", "centre": "repulsive", "energy_released_eV": {"HSE06": 2.38, "DD-r²SCAN": 2.85, "HISS": 2.68, "r²SCAN": 2.06}, "barrier_rests_on_an_extended_curve_in": "DD-r²SCAN", "Marcus's_barrier_eV": {"HSE06": 0.0, "DD-r²SCAN": 0.01, "HISS": 0.0, "r²SCAN": 0.01}, "absorbed_light_that_frees_the_carrier_eV": {"HSE06": 4.3, "DD-r²SCAN": 4.77, "HISS": 4.76, "r²SCAN": 3.71}, "direct_multiphonon_cross_section_at_300_K_cm²": {"HSE06": 4.9e-22, "DD-r²SCAN": 4.1e-19, "HISS": 3.6e-22, "r²SCAN": 2.3e-22}, "its_range_among_the_hybrids_in_decades": 3.1, "in_HSE06": {"coupling_eV_per_u½Å": 0.044, "coupling_taken_at": "Mg_Hf–H_i(-3)", "Sommerfeld_factor_at_300_K": 0.00016, "coefficient_at_300_K_cm³_per_s": 4.6e-15, "cross_section_cm²": {"150 K": "under 1e-24", "450 K": 4.3e-20}, "its_activation_energy_near_300_K_eV": 0.32}}, "hole_capture": {"reaction": "Mg_Hf–H_i(-3) + h⁺ → Mg_Hf–H_i(-2)", "centre": "attractive", "energy_released_eV": {"HSE06": 3.34, "DD-r²SCAN": 3.73, "HISS": 3.9, "r²SCAN": 2.53}, "barrier_on_the_curves_eV": {"HISS": "not found, as the level stops moving"}, "Marcus's_barrier_eV": {"HSE06": 0.06, "DD-r²SCAN": 0.12, "HISS": 0.12, "r²SCAN": 0.01}, "emitted_light_eV": {"HSE06": 1.42, "DD-r²SCAN": 1.81, "HISS": 1.81, "r²SCAN": 0.88}, "its_width_at_0_K_eV": {"HSE06": 0.49, "DD-r²SCAN": 0.5, "HISS": 0.51, "r²SCAN": 0.47}, "doubts_on_the_cross_section": "In r²SCAN the curves cross close to the minimum at which the coupling was taken, where a coupling that is linear in the move vanishes, so the cross-section may be off tenfold or more, mostly by being too small. An attractive centre often captures much faster through its hydrogen-like states.", "direct_multiphonon_cross_section_at_300_K_cm²": {"HSE06": 8e-20, "DD-r²SCAN": 7e-23, "r²SCAN": 1.8e-16}, "its_range_among_the_hybrids_in_decades": 3.1, "in_HSE06": {"coupling_eV_per_u½Å": 0.062, "coupling_taken_at": "Mg_Hf–H_i(-3)", "Sommerfeld_factor_at_300_K": 45.0, "coefficient_at_300_K_cm³_per_s": 5.3e-13, "cross_section_cm²": {"150 K": 5.3e-20, "450 K": 2.4e-19}, "its_activation_energy_near_300_K_eV": 0.05}}, "agreement_between_methods": {"the_level_lies": {"in the gap's upper half": "HSE06, DD-r²SCAN, HISS and r²SCAN"}, "the_lower_barrier_on_the_curves_is": {"the electron's": "HSE06, DD-r²SCAN and r²SCAN"}, "the_electron's_capture_is": {"not inverted": "HSE06, DD-r²SCAN, HISS and r²SCAN"}, "the_hole's_capture_is": {"inverted": "HSE06, DD-r²SCAN, HISS and r²SCAN"}, "range_of_λ_among_the_hybrids_as_percent_of_its_mean": 8}, "atoms_in_HSE06": {"orbital_that_takes_the_carrier": "By Löwdin's projections at x = 0.5 and one k-point, which can make like atoms differ, it has 25% on H1 (mostly s), 24% on O1 (mostly p), 11% on Hf1 (mostly d), 10% on Hf4 (mostly d) and 7% on Hf3 (mostly d), and 2% on the half of the atoms that is furthest from the defect.", "bonds_and_near_distances_that_change_most_Å_from_-2_to_-3": ["O1–H1 0.993 → 2.172", "Hf4–H1 3.006 → 2.053", "Hf2–H1 2.446 → 3.069", "Hf3–H1 2.788 → 2.344", "Hf1–H1 2.283 → 1.985", "Hf1–O12 2.206 → 2.416"], "columns": "atom | place at x = 0, in Å from the defect's middle | move to x = 1, in Å | moments at x = 0 and 1, in μB | Bader charges likewise", "nearest_atoms": ["Mg1 | 0.04 -0.04 1.22 | 0.01 0.06 -0.08 | 0.01 0.00 | 1.77 1.77", "H1 | -0.04 0.04 -1.22 | 0.63 0.07 -0.71 | 0.06 0.00 | 0.48 -0.53", "O1 | -0.66 0.66 -0.75 | -0.21 0.31 0.19 | 0.07 0.00 | -1.35 -1.36", "O2 | -1.66 -1.08 0.86 | 0.05 0.00 0.01 | 0.00 0.00 | -1.39 -1.39", "O4 | 0.81 -1.44 2.62 | 0.01 0.01 -0.01 | 0.00 0.00 | -1.44 -1.43", "O5 | -1.13 -1.85 -1.74 | 0.01 -0.01 0.00 | 0.00 0.00 | -1.37 -1.37", "Hf1 | 0.69 2.19 -1.49 | -0.15 -0.14 0.03 | 0.24 0.00 | 2.59 2.68", "O6 | 1.23 -1.54 -0.04 | 0.03 -0.03 -0.01 | 0.01 0.00 | -1.43 -1.42", "O7 | 1.76 1.21 0.13 | -0.03 -0.07 0.01 | 0.02 0.00 | -1.44 -1.44", "O8 | 1.36 1.15 2.87 | 0.01 0.02 0.02 | 0.00 0.00 | -1.42 -1.41", "Hf2 | -2.43 -0.45 -0.96 | 0.15 0.09 0.02 | 0.02 0.00 | 2.75 2.74", "O9 | -0.12 1.60 -3.36 | 0.01 0.09 -0.08 | 0.02 0.00 | -1.38 -1.36", "O10 | 1.68 -1.46 -2.67 | 0.06 -0.06 -0.02 | 0.04 0.00 | -1.43 -1.40", "Hf3 | 2.71 -0.34 -1.00 | -0.01 -0.02 -0.02 | 0.17 0.00 | 2.67 2.75", "O11 | 2.33 1.14 -2.52 | 0.04 0.02 0.03 | 0.06 0.00 | -1.45 -1.40", "Hf4 | 1.04 0.06 -4.02 | -0.02 0.00 0.09 | 0.13 0.00 | 2.69 2.70", "O12 | 1.69 3.77 -2.65 | 0.01 0.01 -0.01 | 0.01 0.00 | -1.41 -1.41"]}, "curves_in_HSE06": {"columns": "x | Q in u½Å | the cell's energy in eV above its own minimum, of Mg_Hf–H_i(-2) | of Mg_Hf–H_i(-3). Brackets mark a point that the curve leaves out, as one charge's electrons are changing their state there or before it, and a dash one that wasn't obtained.", "points": ["-0.26 | -1.25 | 2.641 | (5.633)", "-0.21 | -1.01 | 1.531 | (4.511)", "-0.14 | -0.67 | 0.555 | (3.504)", "0.00 | 0.00 | 0.000 | (2.810)", "0.12 | 0.61 | 0.162 | 2.703", "0.25 | 1.21 | 0.348 | 2.452", "0.38 | 1.82 | 0.445 | 1.957", "0.50 | 2.42 | 0.539 | 1.359", "0.62 | 3.03 | 0.699 | 0.800", "0.75 | 3.63 | 0.939 | 0.365", "0.88 | 4.24 | 1.254 | 0.093", "1.00 | 4.84 | 1.632 | 0.000", "1.15 | 5.59 | 2.185 | 0.148", "1.31 | 6.33 | 2.876 | 0.617", "1.46 | 7.05 | 3.772 | 1.426", "1.60 | 7.76 | (4.977) | 2.635"]}, "host_crystal": {"primitive_cell_Å": ["5.1136 0.0000 -0.0068", "0.0000 5.1816 0.0000", "-0.8647 0.0000 5.2237"], "supercell_matrix": [[-1, 2, -1], [1, 2, 1], [2, -1, -1]], "nearest_image_Å": 12.4, "means_over_directions_in_r²SCAN": {"optical_permittivity": 4.55, "static_permittivity": 17.6, "mean_longitudinal_optical_phonon_meV": 83}, "masses_of_one_band_and_valley_in_HSE06": {"electron": {"density_of_states": 1.6, "harmonic_mean": 1.3}, "hole": {"density_of_states": 3.1, "harmonic_mean": 2.7}}}, "notes_on_the_results": {"notes_with_values_in_HSE06_unless_they_name_another_method": ["This Mg_Hf–H_i(-2) lies 0.21 eV above the lowest that was found at that charge, and so is metastable. The level between the two charges' lowest states is at 3.55 eV from the valence band's edge.", "Mg_Hf–H_i(-2) is never the lowest charge (a negative U), by at least 1.19 eV: -1 and -3 are equal at 4.74 eV from the valence band's edge.", "In the search for starts this pair at -3 lay above its separated parts at every Fermi level, so there it isn't bound, and would last only while they can't move.", "In HSE06, DD-r²SCAN, HISS and r²SCAN an atom moves by over 0.6 Å, so one straight vibration describes the change only roughly.", "In DD-r²SCAN and HISS the curves leave out one or more points at or between the minima, from where the energy or slope breaks from their trend, so barriers beyond that are less sure.", "In HISS the level stops moving along the line before it reaches the valence band. An excited state, which an extended curve may follow, or other motions could still take it there, so this doesn't show that holes are captured slowly."]}, "run_times": ["HSE06 relaxation and search for lower electronic states in our DFT code, 4 runs (145 atoms): 32 to 51 s each on one H100.", "HSE06 in our DFT code: both charges' relaxations, the points of both curves, and the searches for lower electronic states (145 atoms): 368 s on one H100.", "HSE06 relaxation of the perfect supercell, and band edges in the primitive cell, in our DFT code (144 atoms): 19 s on one H200.", "HSE06 electron–phonon couplings with the band edges in our DFT code (145 atoms): 182 s on one H100.", "DD-r²SCAN in our DFT code: both charges' relaxations, the points of both curves, and the searches for lower electronic states (145 atoms): 411 s on one H100.", "DD-r²SCAN relaxation of the perfect supercell, and band edges in the primitive cell, in our DFT code (144 atoms): 17 s on one H200.", "HISS in our DFT code: both charges' relaxations, the points of both curves, and the searches for lower electronic states (145 atoms): 433 s on one H100.", "HISS relaxation of the perfect supercell, and band edges in the primitive cell, in our DFT code (144 atoms): 49 s on one H200.", "r²SCAN in our DFT code: both charges' relaxations, the points of both curves, and the searches for lower electronic states (145 atoms): 1,587 s on 32 vCPUs (AMD EPYC 9755).", "r²SCAN relaxation of the perfect supercell, and band edges in the primitive cell, in our DFT code (144 atoms): 20 s on 32 vCPUs (AMD EPYC)."]}